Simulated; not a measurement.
{"material": "amorphous AlTaO₄ on Si₃Ge", "family": "amorphous insulators on silicon, germanium and other cubic channels", "design": {"channel": "Si3Ge", "host": "Al", "guest": "Ta", "share": 0.5, "nitrogen": 0}, "what": "one cell of amorphous AlTaO₄", "formula": "Al18Ta18O72", "method": "Quenched from the melt with the learned potential PET-MAD, which also gave the vibrations, and relaxed with its cell in r²SCAN (our DFT code). The gap with vibrations is from one snapshot, so its difference from the gap at rest is noisy. A gap is at Γ. It passes over one filled level for every 20 anions, and up to as many empty ones that are spread over fewer than ten atoms. The optical permittivity is from r²SCAN in VASP.", "check_against_measurements": {"summary": "This method failed its check, against internal photoemission from one group on 12 channels and photoemission from seven groups on silicon. Between channels, a change in the insulator's conduction edge over the channel's valence edge was 0.68 eV off (root mean square), where 0.5 was allowed and predicting no change gives 0.70. A change of insulator was 0.69 eV off for electrons, against 0.64, and 0.87 for holes, against 0.92. Without silica, both were about twice as far off as predicting no change. Against internal photoemission, the conduction edges of insulators other than silica lay 0.5 eV too low on silicon, on average, and 0.5 eV too high on germanium. Barriers for holes were 0.7 eV too high on average, and Al₂O₃'s and HfO₂'s on silicon 0.9 to 2.3 eV too high. Nine of the alloy channels weren't compared, SiGe among them. The channel's gap, which the barrier for electrons subtracts, is unchecked, as are the density, the permittivity and the bonds.", "properties": {}}, "caveats": ["By our own rule, a cell is partly crystallised if its cations' strongest Bragg peak is over half a perfect crystal's. Glassy ones have 0.15 to 0.4 of it, and some lie between.", "The hybrid's gaps of these glasses can miss those of real films by about 2 eV either way. Silica's is 9.9 eV against a measured 8.9 (Afanas'ev and Stesmans, 2000)."], "quench_ps": 13.8, "partly_crystallised": false, "density_g_cm3": 4.887, "optical_permittivity_zz": 2.973, "gap_ev": {"r2scan": 4.272, "hse06": 5.432, "dielectric_dependent_pbe0": 7.056, "dielectric_dependent_pbe0_with_vibrations": 7.119}, "cations": {"Al": {"anions_around": 4.167, "median_bond_angstrom": 1.773}, "Ta": {"anions_around": 5.167, "median_bond_angstrom": 1.913}}, "largest_force_left_ev_angstrom": 0.031, "structure_from_learned_potential": {"lattice_angstrom": [[11.909, 0.0, 0.0], [0.0, 11.909, 0.0], [0.0, 0.0, 11.909]], "sites_fractional": [["O", 0.1603, 0.6487, 0.4364], ["O", 0.5117, 0.321, 0.538], ["Al", 0.1261, 0.079, 0.6869], ["O", 0.4337, 0.7733, 0.7316], ["O", 0.2244, 0.8209, 0.8422], ["O", 0.8675, 0.347, 0.7494], ["O", 0.0555, 0.9504, 0.6659], ["O", 0.0465, 0.1705, 0.7807], ["O", 0.0782, 0.9703, 0.2247], ["Ta", 0.933, 0.9075, 0.5841], ["O", 0.2617, 0.9133, 0.049], ["Ta", 0.6056, 0.0757, 0.79], ["O", 0.5824, 0.7461, 0.5679], ["O", 0.5166, 0.5647, 0.6881], ["O", 0.0733, 0.3263, 0.6159], ["O", 0.261, 0.5405, 0.2865], ["O", 0.6894, 0.1518, 0.4555], ["O", 0.8402, 0.4372, 0.4992], ["Ta", 0.9191, 0.6727, 0.6988], ["O", 0.0532, 0.2049, 0.0305], ["O", 0.1164, 0.1869, 0.3556], ["O", 0.4419, 0.3799, 0.3096], ["Ta", 0.0258, 0.5867, 0.4668], ["Al", 0.8291, 0.6767, 0.257], ["Ta", 0.1993, 0.2211, 0.0708], ["Al", 0.413, 0.3902, 0.4544], ["O", 0.4661, 0.0968, 0.853], ["O", 0.2376, 0.1099, 0.1716], ["Ta", 0.9261, 0.9542, 0.2016], ["O", 0.9283, 0.6194, 0.3501], ["Ta", 0.6929, 0.5245, 0.0433], ["Ta", 0.3245, 0.7041, 0.8332], ["Ta", 0.3406, 0.437, 0.2072], ["Al", 0.8028, 0.429, 0.6375], ["Al", 0.9112, 0.4515, 0.1227], ["O", 0.856, 0.0507, 0.6021], ["O", 0.6663, 0.4195, 0.6891], ["O", 0.8841, 0.8056, 0.2085], ["O", 0.4034, 0.9646, 0.2363], ["Al", 0.6161, 0.266, 0.0403], ["O", 0.9133, 0.2295, 0.4393], ["O", 0.6029, 0.1858, 0.6676], ["Ta", 0.4188, 0.645, 0.5959], ["Al", 0.5589, 0.178, 0.5172], ["O", 0.6732, 0.5131, 0.8907], ["O", 0.9624, 0.7404, 0.5467], ["O", 0.836, 0.4099, 0.9984], ["Al", 0.651, 0.5703, 0.7557], ["Al", 0.4135, 0.9943, 0.3828], ["O", 0.0669, 0.4026, 0.8439], ["Al", 0.5799, 0.8015, 0.7137], ["O", 0.1486, 0.1303, 0.5517], ["O", 0.3694, 0.7504, 0.4706], ["Al", 0.552, 0.3321, 0.6831], ["O", 0.0505, 0.4261, 0.4187], ["O", 0.7966, 0.5761, 0.6847], ["O", 0.2567, 0.9877, 0.3827], ["O", 0.4095, 0.7069, 0.9632], ["Ta", 0.215, 0.9715, 0.9028], ["Ta", 0.2535, 0.9504, 0.2041], ["O", 0.2444, 0.038, 0.7624], ["O", 0.6914, 0.1607, 0.0999], ["O", 0.22, 0.7977, 0.2623], ["O", 0.4681, 0.2585, 0.0301], ["O", 0.2941, 0.6227, 0.6893], ["O", 0.6597, 0.7131, 0.7888], ["Ta", 0.0775, 0.5354, 0.9168], ["Al", 0.906, 0.3705, 0.3865], ["O", 0.7014, 0.0237, 0.8989], ["O", 0.6276, 0.3999, 0.1025], ["O", 0.4416, 0.323, 0.7798], ["O", 0.2224, 0.3392, 0.1745], ["O", 0.0658, 0.9966, 0.9214], ["Ta", 0.1336, 0.2876, 0.4757], ["O", 0.7048, 0.7137, 0.332], ["Al", 0.7988, 0.3158, 0.8852], ["Al", 0.0131, 0.3108, 0.7429], ["O", 0.6011, 0.6418, 0.0854], ["Al", 0.9971, 0.128, 0.9175], ["O", 0.4023, 0.5123, 0.0886], ["Al", 0.7744, 0.0931, 0.006], ["O", 0.2208, 0.5908, 0.9032], ["O", 0.997, 0.9816, 0.4465], ["O", 0.2639, 0.3207, 0.9532], ["O", 0.8365, 0.0388, 0.2978], ["Ta", 0.8329, 0.0977, 0.4489], ["O", 0.5391, 0.9063, 0.3959], ["O", 0.9834, 0.643, 0.8448], ["Ta", 0.3892, 0.2385, 0.9006], ["O", 0.8849, 0.0109, 0.0624], ["O", 0.7772, 0.8974, 0.4796], ["O", 0.4059, 0.534, 0.4852], ["O", 0.45, 0.1059, 0.4637], ["O", 0.6592, 0.2627, 0.8929], ["O", 0.5942, 0.9474, 0.7061], ["O", 0.8201, 0.5768, 0.1419], ["Al", 0.1295, 0.053, 0.4203], ["O", 0.8619, 0.1817, 0.9183], ["O", 0.8979, 0.3796, 0.2444], ["Al", 0.4558, 0.6522, 0.0936], ["O", 0.015, 0.5612, 0.6287], ["O", 0.2778, 0.3372, 0.4742], ["O", 0.0376, 0.5075, 0.064], ["Ta", 0.3012, 0.692, 0.34], ["O", 0.2765, 0.1183, 0.9586], ["O", 0.8692, 0.8226, 0.712], ["Ta", 0.6513, 0.814, 0.4398], ["O", 0.4165, 0.6916, 0.2314]]}, "structure_after_r2scan": {"lattice_angstrom": [[12.094, 0.058, 0.282], [0.058, 11.85, 0.099], [0.282, 0.099, 11.612]], "sites_fractional": [["O", 0.163, 0.6295, 0.431], ["O", 0.5121, 0.3213, 0.5281], ["Al", 0.122, 0.0787, 0.6984], ["O", 0.4285, 0.7662, 0.7229], ["O", 0.2214, 0.8224, 0.842], ["O", 0.8684, 0.3585, 0.7487], ["O", 0.0471, 0.9531, 0.6795], ["O", 0.0396, 0.1675, 0.7925], ["O", 0.0738, 0.951, 0.2099], ["Ta", 0.9321, 0.9114, 0.5939], ["O", 0.2744, 0.9074, 0.0493], ["Ta", 0.6074, 0.0729, 0.7867], ["O", 0.5854, 0.7419, 0.5681], ["O", 0.518, 0.5489, 0.6797], ["O", 0.0718, 0.3279, 0.6213], ["O", 0.2853, 0.5254, 0.2744], ["O", 0.6792, 0.138, 0.4468], ["O", 0.8593, 0.4544, 0.4928], ["Ta", 0.9144, 0.6724, 0.7017], ["O", 0.0496, 0.21, 0.0427], ["O", 0.1119, 0.1914, 0.3621], ["O", 0.4525, 0.3668, 0.297], ["Ta", 0.0228, 0.5814, 0.4602], ["Al", 0.8314, 0.6851, 0.2535], ["Ta", 0.1944, 0.2169, 0.076], ["Al", 0.4163, 0.391, 0.4423], ["O", 0.4772, 0.1004, 0.8704], ["O", 0.2244, 0.0997, 0.176], ["Ta", 0.9278, 0.9572, 0.1796], ["O", 0.9353, 0.633, 0.3418], ["Ta", 0.6993, 0.527, 0.0414], ["Ta", 0.3165, 0.7013, 0.8339], ["Ta", 0.3589, 0.4193, 0.1863], ["Al", 0.8108, 0.4359, 0.6327], ["Al", 0.9099, 0.4572, 0.1274], ["O", 0.8414, 0.0471, 0.6087], ["O", 0.6731, 0.4129, 0.6755], ["O", 0.8748, 0.8125, 0.1855], ["O", 0.3997, 0.962, 0.236], ["Al", 0.6075, 0.2703, 0.0575], ["O", 0.8947, 0.2271, 0.4466], ["O", 0.5964, 0.1844, 0.6624], ["Ta", 0.422, 0.6399, 0.5927], ["Al", 0.5504, 0.174, 0.5111], ["O", 0.6906, 0.4894, 0.8827], ["O", 0.965, 0.7466, 0.5498], ["O", 0.8421, 0.4249, 0.0003], ["Al", 0.6477, 0.5592, 0.7523], ["Al", 0.4074, 0.9911, 0.3845], ["O", 0.0638, 0.4003, 0.8515], ["Al", 0.573, 0.7927, 0.7175], ["O", 0.1503, 0.1316, 0.5596], ["O", 0.3701, 0.7474, 0.4703], ["Al", 0.5528, 0.3372, 0.6722], ["O", 0.0554, 0.4203, 0.4111], ["O", 0.7915, 0.5812, 0.6815], ["O", 0.2496, 0.9843, 0.3872], ["O", 0.4032, 0.7118, 0.9587], ["Ta", 0.2219, 0.9739, 0.9077], ["Ta", 0.2533, 0.9392, 0.2083], ["O", 0.2453, 0.0403, 0.761], ["O", 0.6786, 0.1573, 0.1102], ["O", 0.2274, 0.785, 0.2677], ["O", 0.4592, 0.2761, 0.0522], ["O", 0.297, 0.6136, 0.6883], ["O", 0.6395, 0.698, 0.7988], ["Ta", 0.0728, 0.5353, 0.9202], ["Al", 0.9144, 0.3638, 0.387], ["O", 0.7147, 0.0359, 0.8863], ["O", 0.6315, 0.407, 0.1123], ["O", 0.4494, 0.3262, 0.7827], ["O", 0.2285, 0.333, 0.1764], ["O", 0.0773, 0.0026, 0.939], ["Ta", 0.1416, 0.291, 0.4809], ["O", 0.706, 0.7186, 0.3297], ["Al", 0.7877, 0.3399, 0.886], ["Al", 0.0075, 0.309, 0.7538], ["O", 0.6063, 0.649, 0.0631], ["Al", 0.9844, 0.1267, 0.9396], ["O", 0.4178, 0.5127, 0.0717], ["Al", 0.7654, 0.1176, 0.9974], ["O", 0.2153, 0.5894, 0.9058], ["O", 0.9966, 0.9866, 0.4543], ["O", 0.2662, 0.3222, 0.953], ["O", 0.8501, 0.0382, 0.2916], ["Ta", 0.8233, 0.0904, 0.4488], ["O", 0.5367, 0.9091, 0.3968], ["O", 0.9769, 0.6409, 0.8483], ["Ta", 0.3966, 0.2445, 0.911], ["O", 0.8882, 0.0352, 0.0411], ["O", 0.7746, 0.9027, 0.4756], ["O", 0.409, 0.537, 0.4683], ["O", 0.4404, 0.1043, 0.4649], ["O", 0.6587, 0.2653, 0.9091], ["O", 0.5885, 0.9392, 0.7137], ["O", 0.8151, 0.5792, 0.1475], ["Al", 0.1272, 0.057, 0.4292], ["O", 0.8623, 0.2098, 0.9234], ["O", 0.8976, 0.3736, 0.2447], ["Al", 0.4622, 0.6535, 0.0829], ["O", 0.0099, 0.5605, 0.6266], ["O", 0.2842, 0.3392, 0.4756], ["O", 0.0364, 0.5153, 0.0741], ["Ta", 0.3115, 0.6755, 0.3404], ["O", 0.2834, 0.1213, 0.9616], ["O", 0.8588, 0.8207, 0.7203], ["Ta", 0.6513, 0.8203, 0.4381], ["O", 0.4256, 0.6904, 0.2259]]}, "run_times": ["r²SCAN and HSE06 on the channel's crystal in our DFT code (8 atoms): 120 s on 16 vCPUs (Intel Xeon).", "melt, quench and vibrations of the glass with PET-MAD, 6 runs (108 atoms): 1,697 to 1,790 s each on 4 vCPUs (AMD EPYC).", "r²SCAN relaxation of the glass in our DFT code, 6 runs (108 atoms): 125 to 575 s each on 16 vCPUs (AMD EPYC).", "levels of the glass in our DFT code, once with HSE06 and twice with dielectric-dependent PBE0, 6 runs (108 atoms): 189 to 618 s each on 16 vCPUs (AMD EPYC, Intel Xeon).", "melt and quench of the insulator on the channel with PET-MAD, 10 runs (224 atoms): 585 to 1,493 s each on 16 vCPUs (AMD EPYC, Intel Xeon).", "r²SCAN relaxation of the stack in our DFT code, 10 runs (224 atoms): 137 to 321 s each on 16 vCPUs (AMD EPYC, Intel Xeon)."]}